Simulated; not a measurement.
{"title": "Electromigration barriers: the Sc vacancy on Al3Sc(210)", "crystal": {"formula": "Al3Sc", "structure": "L12", "space group": "Pm-3m (221)", "r²SCAN conventional cell's edges in Å, and its angles": [4.087, 4.087, 4.087, 90.0, 90.0, 90.0]}, "face": "An ideal cut, bare and relaxed, with no search for a reconstruction or segregation. It has Al outermost. Of this plane's 2 ideal cuts it's the lowest in r²SCAN, at the exact composition. Those cuts are all between whole layers. A face with only part of its top layer wasn't among them, and can be lower.", "method": "Plane-wave PAW DFT, in a periodic slab of 88 atoms, 9.1 Å thick, with its lowest layers held, about 15 Å of vacuum and a dipole correction, at the perfect crystal's lattice at 0 K, with no spin–orbit coupling or zero-point energy. The learned potential PET-MAD proposed the starting structures, and gives none of the values. Structures and vibrations are r²SCAN's, without spin, with 0.25 eV of Gaussian smearing and k-points about 0.26 Å⁻¹ apart. Energies are single points on an interpolated mesh that is twice as fine, extrapolated from 0.15 eV of smearing to none, each with a search for lower electronic and magnetic states at 0.38 Å⁻¹. PBEsol and RPBE take those structures, scaled to their own volumes of the crystal. The smooth cutoff's middle is 360 eV in r²SCAN and 360 eV in the others.", "lab_check": "This method missed its lab check. The main method differed from 11 measured barriers of a metal's own adatom, on faces of Al, Cu, Ir, Rh and W, by 22% on average (9 too high), and gave no value for 1 more. Our limit for passing is 20%. Vacancies, formation energies and compounds' faces are unchecked.", "our_tests": "In r²SCAN, on pure metals, larger slabs moved 47 defects' easiest barriers on average by 5% of their mean size (0.29 eV at most, and 8 by over 10%), their formation energies by 10% (0.22 eV, and 22), and 39 activation energies by 4% (0.28 eV, and 7). Denser k-points moved barriers and activation energies by under 1% on average, and δD's prefactor by up to twofold. Compounds' faces weren't tested so. A search can miss a lower form or route. ", "about": "As this defect travels it carries 1 Sc atom the other way. A migration barrier is the highest saddle of the lowest route found on which the defect advances without end, over the lowest form that has the same atoms, which needn't lie on that route. How much it carries depends on its number too, so the activation energy adds its formation energy, with atoms taken from or given to the bulk. That is an effective energy at 300 °C, with the chemical potentials that the bulk's single defects set at the exact composition. δD is its number per area in equilibrium, with its vibrations' entropy, times its diffusion coefficient and an atom's volume, on a terrace with no steps or thermal expansion. Neither δD nor the activation energy is given where it forms for under 0.15 eV in this slab, since a face with so cheap a defect wouldn't stay as it was cut. Rates are from classical harmonic transition-state theory, with the forms in equilibrium with each other, and are poor for barriers under about 0.15 eV. All methods use r²SCAN's vibrations of all the free atoms, in which any mode under 1.0 THz counts as that, but for a saddle's unstable one. Diffusion is that of a walk on the listed hops. A hop with no prefactor of its own takes that of r²SCAN's limiting one, and a form with no vibrations of its own takes the entropy of r²SCAN's lowest. The walk's count of parallel paths can be threefold off. The temperatures stand for a working chip, an accelerated test and the hottest step in making its wiring, at zero pressure. The current's force isn't calculated here. Lengths are in Å, volumes in Å³, charges in e and moments in μB. Bader charges are rough, and are left out where the program found their basins unstable. In r²SCAN the Sc vacancy on (210) rests at 0 K as Al vacancy, Sc vacancy and Al adatom, which is 0.81 eV lower, and its barrier counts from there.", "search": {"about": "The potential tried hops of near atoms of either element into an empty site, and of two in a chain where one alone fell back. The defect had to stay within about 5 Å across, with at most three further misplaced atoms or empty sites, and no deeper than 1.6 Å. It sought no saddle over 7 eV. r²SCAN screened the likely hops by single points, and refined the lowest routes by climbing-image elastic bands.", "on the potential": {"forms": 7, "elastic bands": 24}, "in r²SCAN": {"single points": 10, "relaxations": 7, "elastic bands": 1}}, "supercell": [[8.1733, -9.138, 0.0], [8.1733, 9.138, 0.0], [0.0, 0.0, 24.0]], "top layers of the clean face, in r²SCAN": {"Al": {"mean Bader charge": -0.32}, "Sc": {"mean Bader charge": 1.35}}, "forms, with energies over each method's lowest": [{"form": 1, "energy, eV": {"r²SCAN": 0.0, "PBEsol": 0.0, "RPBE": 0.0}, "in r²SCAN": {"parts": [{"part": "Al vacancy", "site's depth under the top": 0.0, "neighbours": {"Al": "1 at 2.71, 3 at 2.75, 1 at 4.86", "Sc": "1 at 3.03"}, "neighbours in the perfect cell": {"Al": "1 at 2.73, 2 at 2.76, 1 at 2.82", "Sc": "2 at 2.92"}}, {"part": "Sc vacancy", "site's depth under the top": 0.7, "neighbours": {"Al": "1 at 2.45, 1 at 2.62, 1 at 2.78, 1 at 2.86, 1 at 2.88, 1 at 2.91, 1 at 2.94, 1 at 2.97, 1 at 3.00"}, "neighbours in the perfect cell": {"Al": "8 at 2.93, 1 at 3.00"}}, {"part": "Al adatom", "straight beneath": "Al, 8.8 down", "neighbours": {"Al": "1 at 2.60, 1 at 2.70, 1 at 2.74, 1 at 2.81", "Sc": "1 at 2.82"}}], "the parts' distances from each other": [4.86, 2.45], "structure": {"elements, in order": "Al24Sc8Al44Sc11", "positions": [[8.1733, -6.3966, 6.5], [10.2166, -1.8276, 6.5], [2.0433, 0.9138, 7.4138], [8.1733, -0.9138, 8.3276], [10.2166, -5.4828, 8.3276], [10.2166, -2.7414, 9.2414], [4.0866, 2.7414, 6.5], [14.3032, -1.8276, 6.5], [6.13, 0.9138, 7.4138], [12.2599, -0.9138, 8.3276], [6.13, 3.6552, 8.3276], [6.13, 6.3966, 9.2414], [8.1733, 2.7414, 6.5], [2.0433, -1.8276, 6.5], [10.2166, 0.9138, 7.4138], [8.1733, 8.2242, 8.3276], [10.2166, 3.6552, 8.3276], [10.2166, 6.3966, 9.2414], [12.2599, 2.7414, 6.5], [6.13, -1.8276, 6.5], [14.3032, 0.9138, 7.4138], [4.0866, -0.9138, 8.3276], [6.13, -5.4828, 8.3276], [6.13, -2.7414, 9.2414], [8.1733, -3.6552, 7.4138], [8.1733, -7.3104, 9.2414], [12.2599, -3.6552, 7.4138], [4.0866, 1.8276, 9.2414], [8.1733, 5.4828, 7.4138], [8.1733, 1.8276, 9.2414], [4.0866, -3.6552, 7.4138], [12.2599, 1.8276, 9.2414], [8.1707, -4.5662, 10.159], [2.0454, -0.014, 10.1549], [10.2236, -6.3944, 11.0553], [8.1536, -8.2527, 12.0799], [10.2286, -3.6341, 12.09], [10.1939, -0.9093, 12.9835], [8.185, -2.8017, 13.9651], [2.0592, 1.8092, 13.6923], [10.1943, -4.6002, 14.7804], [8.2719, -6.5679, 15.4597], [10.2196, -1.9707, 15.5883], [12.2597, -4.5597, 10.167], [6.1396, -0.015, 10.1519], [6.1364, 2.7364, 11.0742], [4.1263, 0.9051, 12.0068], [6.1311, 5.5167, 12.0402], [14.3306, -0.9063, 13.1103], [12.3006, -2.7614, 14.0048], [6.1593, 1.8967, 13.974], [6.1527, 4.5872, 14.7473], [3.8919, 2.7291, 15.5836], [18.2401, 0.8505, 16.2142], [8.1687, 4.5845, 10.1591], [10.2135, -0.0149, 10.1626], [10.2106, 2.738, 11.0837], [8.1721, 0.913, 12.0421], [10.1984, 5.5371, 12.0858], [2.0233, -0.8741, 12.9701], [8.174, 6.4242, 13.9712], [10.1891, 1.8986, 13.921], [10.1995, 4.6325, 14.8343], [8.2003, 2.8915, 15.6097], [2.0217, -1.7968, 15.5323], [4.0894, -4.5605, 10.1516], [14.2955, -0.0119, 10.1845], [6.1223, -6.4164, 11.0783], [12.2409, 0.9163, 12.0409], [6.1363, -3.6516, 12.0344], [6.1698, -0.9341, 12.9841], [4.0901, -2.7747, 13.9766], [14.2812, 1.7946, 13.9248], [6.1329, -4.5971, 14.7818], [12.2475, 2.8322, 15.5546], [6.1663, -1.9878, 15.623], [8.1754, -1.8422, 11.1133], [8.1524, -5.4845, 12.842], [12.2578, -1.8309, 11.1396], [4.1258, 3.6806, 12.8764], [4.1771, -0.0095, 14.8003], [8.1587, 7.3112, 11.1208], [8.1703, 3.6951, 12.844], [8.1895, 0.0073, 14.9033], [4.1081, -1.8392, 11.114], [12.2456, 3.6945, 12.8375], [12.1474, 0.0271, 14.8652]]}}}, {"form": 2, "energy, eV": {"r²SCAN": 0.81, "PBEsol": 0.72, "RPBE": 0.69}, "in r²SCAN": {"parts": [{"part": "Sc vacancy", "site's depth under the top": 0.7}]}}, {"form": 3, "energy, eV": {"r²SCAN": 2.58, "PBEsol": 2.59, "RPBE": 2.32}, "in r²SCAN": {"parts": [{"part": "Sc vacancy", "site's depth under the top": 0.7}, {"part": "Sc vacancy", "site's depth under the top": 0.7}, {"part": "Sc adatom", "height over the top": 0.69, "straight beneath": "Al, 8.9 down", "neighbours": {"Al": "1 at 2.81, 1 at 2.84, 2 at 2.90, 1 at 3.50"}}], "the parts' distances from each other": [4.09, 2.58, 2.58]}}], "hops, with energies likewise": [{"hop": 1, "from form": 2, "to form": 3, "r²SCAN Vineyard prefactor from form 1, THz": 470.0}], "directions": {"along [001]": {"the hops in one period of r²SCAN's route, each in some orientation and sense": [1, 1], "limiting hop": {"r²SCAN": 1, "PBEsol": 1, "RPBE": 1}, "form 1 isn't on this route, whose barrier from its own lowest form is, in eV": {"r²SCAN": 1.81, "PBEsol": 1.88, "RPBE": 1.66}, "limiting saddle, in r²SCAN": {"moving atoms": [{"element": "Sc", "off the straight line": 0.12, "neighbours": {"Al": "1 at 2.77, 1 at 2.81, 1 at 2.88, 1 at 3.00, 1 at 3.30"}}], "structure": {"elements, in order": "Al24Sc8Al44Sc11", "positions": [[8.1733, -6.3966, 6.5], [10.2166, -1.8276, 6.5], [2.0433, 0.9138, 7.4138], [8.1733, -0.9138, 8.3276], [10.2166, -5.4828, 8.3276], [10.2166, -2.7414, 9.2414], [4.0866, 2.7414, 6.5], [14.3032, -1.8276, 6.5], [6.13, 0.9138, 7.4138], [12.2599, -0.9138, 8.3276], [6.13, 3.6552, 8.3276], [6.13, 6.3966, 9.2414], [8.1733, 2.7414, 6.5], [2.0433, -1.8276, 6.5], [10.2166, 0.9138, 7.4138], [8.1733, 8.2242, 8.3276], [10.2166, 3.6552, 8.3276], [10.2166, 6.3966, 9.2414], [12.2599, 2.7414, 6.5], [6.13, -1.8276, 6.5], [14.3032, 0.9138, 7.4138], [4.0866, -0.9138, 8.3276], [6.13, -5.4828, 8.3276], [6.13, -2.7414, 9.2414], [8.1733, -3.6552, 7.4138], [8.1733, -7.3104, 9.2414], [12.2599, -3.6552, 7.4138], [4.0866, 1.8276, 9.2414], [8.1733, 5.4828, 7.4138], [8.1733, 1.8276, 9.2414], [4.0866, -3.6552, 7.4138], [12.2599, 1.8276, 9.2414], [8.1622, -4.5618, 10.1595], [2.0446, 0.0046, 10.1904], [10.2139, -6.3769, 11.0565], [8.1625, -8.2307, 12.1076], [10.2049, -3.6343, 12.0617], [10.1986, -0.924, 13.0031], [8.1309, -2.7807, 13.9965], [2.1153, 1.8786, 13.6734], [10.1668, -4.5974, 14.7369], [8.419, -6.7376, 15.4484], [10.1917, -1.9799, 15.6219], [12.264, -4.559, 10.1449], [6.1323, -0.0154, 10.1569], [6.1379, 2.7287, 11.0669], [4.1187, 0.8998, 12.0595], [6.1608, 5.5276, 12.0587], [14.3525, -0.8654, 13.0419], [12.2407, -2.7979, 13.9857], [6.0653, 1.7964, 13.9377], [6.1965, 4.5979, 14.7753], [4.083, 2.9518, 15.5793], [14.3252, -1.8881, 15.5742], [8.176, 4.583, 10.1498], [10.2148, -0.0171, 10.1641], [10.2134, 2.7214, 11.0721], [8.1698, 0.8992, 12.0529], [10.2176, 5.5344, 12.07], [2.0617, -0.8643, 13.204], [8.1896, 6.4137, 13.9524], [10.206, 1.8559, 13.947], [10.2094, 4.5834, 14.7666], [8.1087, 2.7976, 15.5467], [2.0213, -2.104, 15.7351], [4.0831, -4.5614, 10.1503], [14.3013, -0.0141, 10.171], [6.1251, -6.4181, 11.084], [12.2557, 0.8983, 12.0529], [6.0998, -3.6229, 12.0426], [6.0644, -0.8862, 13.0451], [4.0524, -2.7177, 13.9399], [14.3266, 1.8153, 13.9719], [6.0423, -4.5073, 14.764], [12.2817, 2.7992, 15.5608], [6.037, -1.8659, 15.6131], [8.1634, -1.837, 11.1285], [8.1167, -5.441, 12.8645], [12.2599, -1.8387, 11.138], [4.1404, 3.7083, 12.8176], [2.5394, 0.5844, 16.1315], [8.18, 7.3197, 11.1231], [8.1864, 3.6731, 12.8246], [8.1841, -0.0175, 14.9084], [4.0817, -1.8268, 11.0978], [12.2406, 3.6696, 12.8288], [12.2109, -0.0278, 14.9035]]}}}, "across [001]": "The search found no route that advances without end."}, "for reference, copper's vacancy on (111), calculated alike": {"migration barrier, eV": {"r²SCAN": 0.74, "PBEsol": 0.75, "RPBE": 0.63}, "activation energy, with its formation, eV": {"r²SCAN": 1.61, "PBEsol": 1.68, "RPBE": 1.35}}, "doubts": ["In r²SCAN the Al vacancy on (210) forms for under 0.15 eV, so in equilibrium this face wouldn't stay as it was cut.", "Some of these results are doubtful; see the notes after them."], "notes_on_the_results": {"doubts": ["On the potential it also had a lower form that was too wide, deep or tangled to be followed.", "In r²SCAN the Al adatom on (210) forms for under 0.15 eV, so in equilibrium this face wouldn't stay as it was cut.", "In r²SCAN the Sc adatom on (210) forms for under 0.15 eV, so in equilibrium this face wouldn't stay as it was cut."]}, "run_times": ["r²SCAN relaxation of the crystal, and its stresses in each functional, in the DFT code (4 atoms): 18 s on 16 vCPUs (AMD EPYC).", "r²SCAN relaxation of the clean face in the DFT code (22 atoms): 18 s on 16 vCPUs (AMD EPYC).", "r²SCAN relaxation, 8 runs (87 to 88 atoms): 21 to 84 s each on 16 vCPUs (AMD EPYC, AMD EPYC 9R45, Intel Xeon 6975P-C).", "r²SCAN single point, with a search for lower electronic states, in the DFT code, 5 runs (87 to 88 atoms): 205 to 337 s each on 16 vCPUs (AMD EPYC, Intel Xeon, Intel Xeon 6975P-C).", "PBEsol single point, with a search for lower electronic states, in the DFT code (88 atoms): 16 s on one H100.", "RPBE single point, with a search for lower electronic states, in the DFT code (88 atoms): 15 s on one H100.", "r²SCAN vibrations in the DFT code (88 atoms): 45 s on one H100.", "search for forms and paths on a learned potential (87 atoms): 443 s on 16 vCPUs (AMD EPYC).", "r²SCAN single points on proposed structures in the DFT code (87 atoms): 12 s on one H100.", "r²SCAN single points on proposed structures in the DFT code (87 atoms): 119 s on 16 vCPUs (AMD EPYC 9755).", "r²SCAN climbing-image elastic band in the DFT code (87 atoms): 21 s on one H100.", "PBEsol single point, with a search for lower electronic states, in the DFT code, 4 runs (87 atoms): 76 to 171 s each on 16 vCPUs (AMD EPYC, AMD EPYC 9755, Intel Xeon 6975P-C).", "RPBE single point, with a search for lower electronic states, in the DFT code, 4 runs (87 atoms): 118 to 226 s each on 16 vCPUs (AMD EPYC, Intel Xeon 6975P-C, Intel Xeon Platinum 8488C).", "r²SCAN vibrations, for some of the atoms, in the DFT code, 4 runs (87 atoms): 861 to 2,534 s each on 16 vCPUs (AMD EPYC, AMD EPYC 9R45, Intel Xeon 6975P-C).", "r²SCAN vibrations, for some of the atoms, in the DFT code, 4 runs (87 atoms): 52 to 69 s each on one H100."]}